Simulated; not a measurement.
{"formula": "Cd2Sn2SbP3", "space_group": "C2", "property": "surface energy and band edges", "of": {"face": "(1 0 0)", "termination": "half a plane of P, with Cd at 1.36 Å beneath it as cut"}, "method": {"name": "r²SCAN+rVV10 on a slab, with HSE06 for the band edges that are marked so", "program": "dft", "known_error": "In our tests on ten faces, ionisation energies were on average 0.4 eV off in HSE06 and 0.8 in r²SCAN, and up to 1.1 and 1.7 too low (MgO), and seven faces' affinities 0.3 and 0.4 eV off on average, and up to 0.9 and 1.2; the surface energy is untested."}, "notes": ["The cut leaves half of one plane on each side, and a face that ends in a whole plane can have very different values.", "The cut breaks 5.4 Cd–P (2.58 to 2.59 Å) and 5.4 Sn–P (2.54 to 2.55 Å) bonds per nm², for the two new faces together.", "The slab is bare and stoichiometric. A learned potential (PET-OMat) chose its cut and starting positions, from which r²SCAN+rVV10 relaxed it, with its middle held. A reconstruction may have been missed.", "The values leave out spin–orbit coupling."], "caution": "Some of these results are doubtful; see the notes after them.", "values": {"surface_energy_J_per_m2": 0.8, "ionisation_energy_eV": 5.2, "electron_affinity_eV": 4.74, "ionisation_energy_hse06_eV": 5.38, "electron_affinity_hse06_eV": 4.57, "gap_at_face_eV": 0.46, "tensile_surface_stress_averaged_over_directions_N_per_m": 0.9, "outer_atoms_move_out_from_slab_middle_A": {"P": 0.04}}, "structure": {"cell": {"a": 13.273, "b": 6.029, "c": 6.097, "beta": 116.65}, "sites": [["Cd", "4c", 0.1358, 0, 0.8632], ["Sn", "4c", 0.1286, 0.5332, 0.3909], ["Sb", "2a", 0, 0.2603, 0], ["P", "2b", 0, 0.7672, 0.5], ["P", "4c", 0.2505, 0.2739, 0.7393]], "relaxed_in": "r²SCAN+rVV10", "starting_structure": "a calculated one from the Open Quantum Materials Database", "slab": {"atoms": 64, "thickness_A": 23.7, "surface_cell": {"a": 6.03, "b": 12.19, "gamma": 90.0}}}, "ground_state": {"method": "r²SCAN+rVV10", "program": "dft", "energy_above_hull_meV_per_atom": 25, "magnetic_order": "none"}, "notes_on_the_results": {"notes": ["Relaxing forms new P–P bonds of 2.21 Å.", "It moves Sn atoms by up to 1.4 Å, so the values are of a face that has rearranged, and may no longer end as it was cut.", "Another cut of this face gives 0.7 J/m², as the mean of its two sides.", "Another cut of this face, which the learned potential puts about as low or lower, wasn't calculated to the end or failed a check.", "The remaining notes are on the crystal's structure and ground state.", "In r²SCAN+rVV10, a gap as narrow as this crystal's is often half the real one, or less."]}, "run_times": {"this_property": ["The learned potential PET-OMat, first guess at the structure, which DFT may not use (8 atoms): 8 s on 4 vCPUs (Intel Xeon).", "The learned potential PET-OMat, screening and relaxations of candidate slabs, 3 runs (at most 128 atoms): from 57 s (1 face) to 4.2 min (15 faces) on 16 vCPUs, summing to 6.4 min.", "r²SCAN+rVV10 single point, 30 runs: from 18 s (16 atoms, 105 k-points) to 6.1 min (64 atoms, 45 k-points, cell with vacuum) on 16 vCPUs (AMD EPYC), summing to 43 min.", "r²SCAN+rVV10 single point, 8 runs: from 14 s (8 atoms, 140 k-points) to 5.7 min (48 atoms, 15 k-points, cell with vacuum) on 4 vCPUs, summing to 11 min.", "r²SCAN+rVV10 single point (48 atoms, 12 k-points, cell with vacuum): 5 s on one H100 GPU.", "r²SCAN+rVV10 relaxation in a fixed cell, 9 runs (8 k-points, cell with vacuum): from 82 s (48 atoms, 6 steps) to 3.5 min (64 atoms, 8 steps) on 16 vCPUs (AMD EPYC), summing to 19 min.", "r²SCAN+rVV10 relaxation in a fixed cell (48 atoms, 8 k-points, cell with vacuum, 12 steps): 8 s on one H100 GPU.", "r²SCAN+rVV10 single point with band energies, 5 runs (64 atoms, cell with vacuum): from 2.8 min (12 k-points, bands at 17 k-points) to 3.3 min (15 k-points, bands at 17 k-points) on 16 vCPUs (AMD EPYC), summing to 15 min.", "r²SCAN+rVV10 single point with band energies, 2 runs (8 atoms, bands at 1 k-point): 14 s (75 k-points) and 18 s (5×5×5 k-mesh) on 4 vCPUs (AMD EPYC).", "HSE06 single point with band energies (8 atoms, 75 k-points, bands at 1 k-point): 27 s on 16 vCPUs (AMD EPYC).", "HSE06 single point, 3 runs (48 atoms, 6 k-points, cell with vacuum): 63 to 70 min each on 16 vCPUs (AMD EPYC), summing to 3.4 h.", "HSE06 single point, 2 runs (48 atoms, 6 k-points, cell with vacuum): 34 to 36 min each on 32 vCPUs (AMD EPYC).", "Together these used 114 vCPU-hours and 13 s of an H100.", "These runs were for 8 cuts of its faces together."]}}